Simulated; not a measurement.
{"material": "amorphous SiO₂/largely crystalline HfO₂ with an oxide layer of 50% B and 50% P", "family": "dipole layers between amorphous silica and largely crystalline hafnia", "design": {"dopant": "P", "codopant": "B", "share": 50}, "added_cations_1e14_per_cm2": {"B": 3.63, "P": 3.63}, "method": "Learned potentials made this structure. NEP89 quenched the two films, and PET-MAD relaxed them, and then, with every mass set to 25 u, melted the middle of the stack at 5000 K, held it at 3200 K for 4.5 ps, cooled it to 1400 K in 9 ps and then to 100 K, and relaxed it. r²SCAN at 500 eV (PAW, Γ point, dipole correction) then relaxed it for up to 12 steps, towards 0.12 eV/Å. Atoms tagged 0 stayed where the potentials put them, and those tagged 2 moved as one body. The undoped stacks' and crystalline oxides' values were calculated beforehand in the DFT code, with the same PAW files. A threshold shift is the vacuum step of a blank, which is the same stack with a layer of HfO₂, less this stack's. In trials with P alone, no chain of bonds joined the silica to the hafnia in 3 of 16 cells. The shift of such a cell is that of two separate faces with the oxide between them, and not of a bonded gate stack.", "check_against_measurements": "This method missed its check: for six elements, differences between mean shifts were 0.32 V off, where 0.25 was allowed and predicting no change gives 0.44. That supports a large change's direction, and not its size. The other quantities are unchecked. No measured shift was compared for B. No measured shift was compared for P.", "limits": "There is no silicon channel, gate metal or fixed charge, and the layer was put at the interface by hand. The potentials have no explicit long-range electrostatics. PET-MAD's energies favour large dipoles more than r²SCAN's do, so it probably exaggerates differences between layers. The slab's free faces can set its gap. The melt's height is fixed by an assumed volume for each oxide, which the added thickness mostly repeats.", "note": "This is one small glass. Its step scatters from glass to glass by 0.6 to 1.2 V, depending on the layer, so only the mean of many is a prediction. A state's shares are as the DFT code divides it among the atoms, and another division would give other shares.", "zero_of_the_shifts": "The blank only adds HfO₂ to HfO₂, which should shift nothing, yet its vacuum step lies 0.26 ± 0.05 V from that of the stack with no layer, for an unknown cause. So the zero of these shifts is unsure by about that much, and those from the blank were mostly more negative than the measured ones.", "threshold_shift_of_all_cells_V": {"mean": -0.343, "standard_error": 0.113, "cells": 126, "mean_from_the_stack_with_no_layer": -0.078}, "r2SCAN": {"vacuum_step_hafnia_less_silica_eV": 0.445, "slab_gap_eV": 3.692, "highest_filled_state_shares": {"O": 0.95, "Si": 0.0, "Hf": 0.05, "P": 0.0, "B": 0.0}, "lowest_empty_state_shares": {"O": 0.67, "Si": 0.33, "Hf": 0.0, "P": 0.0, "B": 0.0}, "threshold_shift_V": -1.862, "largest_force_left_eV_per_angstrom": 0.099, "dopants": {"B": {"effective_coordination_number": 3.23, "oxygen_bond_angstrom": 1.396, "share_of_its_oxygens_on_Si": 0.33, "share_of_its_oxygens_on_Hf": 0.33}, "P": {"effective_coordination_number": 3.9, "oxygen_bond_angstrom": 1.538, "share_of_its_oxygens_on_Si": 0.31, "share_of_its_oxygens_on_Hf": 0.44}}, "Si_O_Si_bridges": 43, "oxygens_on_one_Si": 10, "O_O_bonds": 0}, "structure_from_the_learned_potentials": {"cell_angstrom": [10.5, 10.5, 30.0], "elements": "O O O O O O Si O O O O O Si Si O O Si O O Si O O Si Si O O O Si O Si Si O O O O O Si O O O Si O O Si Si Si O Si Si Si Si Si O O Si Si O O O O O Si O O Si O O O O O O O Hf O Hf Hf O Hf Hf Hf O Hf O O O O O O O Hf Hf O Hf Hf O O O O Hf O O O Hf O O O O Hf O O O O O Hf O O O Hf Hf Hf O Hf O O O Hf Hf O O O O O O O O O O Hf Hf O O O Hf O O O P B O O O O O P O B O B O B O P O O O O O P", "tags": "110111010000111101000011111101010110011010100010111110011111100110000001211121212222122121212111212211212112111221112111122221221122122221211122111111111111111111111111", "positions_angstrom": [[3.456, 0.97, 11.119], [1.013, 0.821, 17.071], [5.738, 10.232, 6.528], [4.137, 3.729, 15.286], [2.947, 1.386, 15.663], [3.209, 2.314, 13.32], [6.43, 6.566, 7.756], [0.284, 7.909, 12.364], [1.25, 0.537, 7.641], [0.655, 1.933, 5.52], [3.642, 8.702, 6.966], [6.142, 5.999, 9.278], [1.146, 4.471, 12.344], [5.177, 6.887, 10.227], [10.068, 1.361, 9.349], [4.443, 9.88, 13.168], [0.728, 7.141, 8.157], [0.082, 3.493, 13.135], [9.621, 7.134, 5.61], [8.644, 1.46, 8.495], [10.139, 5.967, 7.914], [3.02, 0.403, 5.848], [2.478, 1.977, 11.943], [8.496, 10.139, 13.186], [3.582, 8.693, 15.442], [8.226, 9.071, 12.005], [8.905, 7.154, 10.583], [6.118, 5.161, 12.243], [0.461, 9.756, 5.415], [3.338, 8.914, 13.907], [0.999, 1.764, 8.677], [4.848, 5.878, 11.461], [2.16, 6.698, 7.504], [0.892, 7.373, 9.769], [5.099, 2.412, 9.742], [4.944, 6.432, 7.042], [1.363, 0.512, 6.024], [7.691, 2.209, 9.65], [7.248, 6.35, 12.375], [7.773, 0.113, 8.269], [3.825, 1.436, 9.593], [8.379, 9.39, 6.098], [6.168, 1.222, 11.85], [7.14, 9.61, 7.156], [4.124, 10.233, 6.905], [3.674, 7.267, 7.677], [0.257, 5.458, 11.442], [10.28, 2.947, 6.505], [10.455, 6.978, 11.02], [7.619, 7.667, 11.451], [0.013, 1.874, 13.271], [6.443, 2.397, 10.689], [3.936, 5.994, 14.7], [0.056, 8.493, 7.561], [9.87, 8.713, 6.109], [3.98, 2.244, 14.718], [9.089, 1.153, 12.962], [1.066, 1.228, 12.222], [2.074, 3.491, 11.444], [3.229, 0.951, 19.059], [7.042, 10.248, 13.847], [9.252, 5.818, 6.558], [8.962, 2.128, 7.043], [6.189, 8.068, 10.76], [5.706, 0.449, 13.246], [9.746, 4.379, 5.914], [3.961, 7.389, 9.272], [6.796, 8.162, 7.819], [7.65, 5.815, 6.963], [4.055, 0.388, 8.399], [0.745, 3.134, 7.821], [2.393, 2.149, 9.335], [5.204, 6.671, 23.055], [6.466, 3.368, 16.64], [10.404, 7.094, 17.036], [4.524, 5.433, 19.511], [5.203, 2.787, 24.528], [6.77, 0.324, 20.102], [3.454, 4.083, 24.158], [1.743, 10.258, 18.745], [1.704, 2.788, 24.53], [6.955, 9.334, 24.156], [10.454, 0.304, 22.77], [6.954, 2.833, 22.574], [1.724, 9.455, 13.714], [5.206, 8.039, 24.526], [5.204, 10.48, 24.58], [1.824, 6.535, 16.913], [3.452, 2.832, 22.573], [6.92, 7.582, 20.209], [3.454, 9.334, 24.156], [8.2, 9.446, 20.399], [6.952, 4.083, 24.158], [10.33, 2.202, 20.375], [5.286, 1.37, 20.982], [5.628, 4.654, 13.695], [3.454, 0.305, 22.766], [4.977, 7.364, 18.748], [8.702, 6.67, 23.056], [10.457, 8.084, 22.569], [10.432, 0.315, 19.662], [8.835, 7.07, 20.908], [10.454, 9.331, 24.157], [1.697, 1.828, 21.027], [3.455, 5.556, 22.769], [5.561, 9.242, 20.435], [5.117, 3.817, 20.599], [1.704, 6.669, 23.054], [8.429, 1.65, 20.975], [10.34, 5.356, 18.066], [6.77, 5.474, 19.679], [8.704, 8.038, 24.527], [8.704, 10.48, 24.585], [7.151, 3.735, 20.551], [8.834, 3.563, 17.533], [2.819, 6.45, 20.102], [10.455, 2.831, 22.576], [3.918, 7.389, 16.994], [10.065, 8.744, 20.45], [3.573, 2.366, 20.409], [5.997, 7.619, 16.308], [5.205, 1.42, 23.055], [3.455, 8.083, 22.571], [1.704, 5.229, 24.581], [5.204, 5.229, 24.582], [1.897, 4.648, 17.791], [1.704, 1.42, 23.058], [8.705, 2.789, 24.531], [2.112, 5.332, 13.323], [5.158, 6.794, 21.062], [8.7, 5.229, 24.584], [6.952, 5.556, 22.768], [7.049, 2.454, 18.944], [6.958, 8.084, 22.57], [1.704, 8.038, 24.525], [6.956, 0.308, 22.768], [1.705, 10.479, 24.583], [3.654, 8.24, 20.258], [10.453, 4.083, 24.16], [5.348, 1.476, 14.45], [1.733, 9.126, 20.503], [3.887, 5.384, 17.542], [8.706, 1.421, 23.059], [10.452, 5.556, 22.77], [3.128, 7.501, 13.083], [1.515, 3.276, 16.315], [7.38, 7.977, 16.8], [7.361, 0.112, 17.178], [8.535, 7.218, 16.118], [2.962, 3.907, 19.303], [0.021, 8.387, 18.48], [0.527, 1.552, 14.797], [9.738, 9.467, 14.036], [1.466, 1.782, 16.021], [7.985, 1.32, 16.88], [4.619, 4.787, 14.6], [6.614, 3.834, 11.444], [9.741, 4.077, 18.583], [9.136, 4.001, 19.91], [3.032, 6.281, 13.678], [7.742, 9.5, 16.442], [0.461, 8.54, 13.783], [2.994, 8.756, 18.226], [0.514, 7.558, 14.905], [7.609, 7.808, 18.296], [0.449, 3.232, 18.737], [6.481, 10.498, 18.169], [7.514, 2.752, 17.448]]}, "structure_after_r2SCAN": {"cell_angstrom": [10.5, 10.5, 30.0], "elements": "O O O O O O Si O O O O O Si Si O O Si O O Si O O Si Si O O O Si O Si Si O O O O O Si O O O Si O O Si Si Si O Si Si Si Si Si O O Si Si O O O O O Si O O Si O O O O O O O Hf O Hf Hf O Hf Hf Hf O Hf O O O O O O O Hf Hf O Hf Hf O O O O Hf O O O Hf O O O O Hf O O O O O Hf O O O Hf Hf Hf O Hf O O O Hf Hf O O O O O O O O O O Hf Hf O O O Hf O O O P B O O O O O P O B O B O B O P O O O O O P", "tags": "110111010000111101000011111101010110011010100010111110011111100110000001211121212222122121212111212211212112111221112111122221221122122221211122111111111111111111111111", "positions_angstrom": [[3.461, 0.984, 11.095], [1.082, 0.755, 17.016], [5.738, 10.232, 6.528], [4.19, 3.72, 15.266], [2.988, 1.348, 15.586], [3.273, 2.366, 13.276], [6.43, 6.566, 7.756], [0.341, 7.957, 12.322], [1.25, 0.537, 7.641], [0.655, 1.933, 5.52], [3.642, 8.702, 6.966], [6.142, 5.999, 9.278], [1.189, 4.493, 12.332], [5.187, 6.894, 10.232], [10.069, 1.351, 9.337], [4.498, 9.883, 13.121], [0.728, 7.141, 8.157], [0.125, 3.513, 13.112], [9.621, 7.134, 5.61], [8.644, 1.46, 8.495], [10.139, 5.967, 7.914], [3.02, 0.403, 5.848], [2.507, 2.008, 11.93], [8.551, 10.155, 13.166], [3.664, 8.688, 15.409], [8.264, 9.086, 11.981], [8.935, 7.167, 10.569], [6.157, 5.169, 12.235], [0.461, 9.756, 5.415], [3.4, 8.92, 13.885], [0.999, 1.764, 8.677], [4.874, 5.882, 11.463], [2.16, 6.698, 7.504], [0.91, 7.391, 9.753], [5.11, 2.424, 9.724], [4.944, 6.432, 7.042], [1.363, 0.512, 6.024], [7.696, 2.229, 9.62], [7.281, 6.363, 12.357], [7.773, 0.113, 8.269], [3.834, 1.45, 9.582], [8.379, 9.39, 6.098], [6.203, 1.23, 11.814], [7.14, 9.61, 7.156], [4.124, 10.233, 6.905], [3.674, 7.267, 7.677], [0.294, 5.486, 11.438], [10.28, 2.947, 6.505], [10.486, 7.003, 11.02], [7.65, 7.682, 11.439], [0.048, 1.895, 13.26], [6.456, 2.412, 10.672], [4.008, 5.99, 14.653], [0.056, 8.493, 7.561], [9.87, 8.713, 6.109], [4.024, 2.242, 14.688], [9.127, 1.172, 12.925], [1.101, 1.254, 12.202], [2.102, 3.513, 11.406], [3.3, 0.922, 18.99], [7.092, 10.258, 13.812], [9.252, 5.818, 6.558], [8.962, 2.128, 7.043], [6.215, 8.071, 10.74], [5.754, 0.452, 13.218], [9.746, 4.379, 5.914], [3.961, 7.389, 9.272], [6.796, 8.162, 7.819], [7.65, 5.815, 6.963], [4.055, 0.388, 8.399], [0.745, 3.134, 7.821], [2.407, 2.158, 9.294], [5.284, 6.604, 23.005], [6.566, 3.387, 16.576], [10.464, 7.038, 17.022], [4.608, 5.38, 19.46], [5.283, 2.72, 24.478], [6.848, 0.26, 20.081], [3.533, 4.016, 24.108], [1.827, 10.211, 18.717], [1.784, 2.721, 24.48], [7.035, 9.268, 24.106], [10.534, 0.238, 22.72], [7.033, 2.767, 22.524], [1.791, 9.474, 13.689], [5.286, 7.973, 24.476], [5.283, 10.413, 24.53], [1.871, 6.498, 16.859], [3.532, 2.766, 22.523], [7.004, 7.52, 20.154], [3.534, 9.267, 24.106], [8.282, 9.383, 20.353], [7.031, 4.017, 24.108], [10.405, 2.144, 20.334], [5.366, 1.321, 20.93], [5.691, 4.636, 13.678], [3.534, 0.239, 22.716], [5.068, 7.319, 18.7], [8.782, 6.603, 23.006], [10.537, 8.017, 22.519], [10.512, 0.262, 19.615], [8.924, 7.011, 20.85], [10.534, 9.264, 24.107], [1.775, 1.767, 20.971], [3.535, 5.489, 22.719], [5.64, 9.18, 20.394], [5.192, 3.768, 20.556], [1.783, 6.603, 23.004], [8.505, 1.586, 20.918], [10.373, 5.312, 18.025], [6.845, 5.423, 19.632], [8.784, 7.972, 24.477], [8.783, 10.414, 24.535], [7.214, 3.679, 20.512], [8.938, 3.458, 17.481], [2.886, 6.397, 20.035], [10.534, 2.764, 22.526], [4.011, 7.365, 16.973], [10.149, 8.698, 20.424], [3.649, 2.316, 20.362], [6.081, 7.558, 16.243], [5.285, 1.354, 23.005], [3.535, 8.016, 22.521], [1.783, 5.162, 24.531], [5.283, 5.163, 24.532], [1.962, 4.627, 17.79], [1.783, 1.353, 23.007], [8.785, 2.722, 24.48], [2.173, 5.341, 13.293], [5.226, 6.735, 21.006], [8.78, 5.163, 24.534], [7.032, 5.489, 22.718], [7.103, 2.419, 18.876], [7.037, 8.018, 22.52], [1.783, 7.971, 24.475], [7.036, 0.241, 22.718], [1.784, 10.412, 24.533], [3.735, 8.183, 20.234], [10.532, 4.017, 24.11], [5.392, 1.483, 14.406], [1.821, 9.083, 20.471], [3.94, 5.361, 17.488], [8.786, 1.354, 23.009], [10.531, 5.489, 22.72], [3.183, 7.509, 13.056], [1.587, 3.234, 16.302], [7.463, 7.932, 16.733], [7.411, 0.063, 17.116], [8.617, 7.184, 16.035], [3.052, 3.857, 19.256], [0.106, 8.322, 18.456], [0.561, 1.551, 14.771], [9.805, 9.494, 13.996], [1.518, 1.749, 15.992], [7.989, 1.281, 16.785], [4.676, 4.775, 14.58], [6.638, 3.854, 11.406], [9.806, 4.012, 18.54], [9.188, 3.933, 19.854], [3.096, 6.286, 13.65], [7.784, 9.46, 16.358], [0.526, 8.563, 13.756], [3.068, 8.713, 18.191], [0.577, 7.563, 14.854], [7.703, 7.761, 18.227], [0.54, 3.205, 18.715], [6.585, 10.427, 18.148], [7.578, 2.715, 17.39]]}, "run_times": ["melt and quench of 2 cells with the learned potential PET-MAD, 64 runs (168 atoms): 2,124 to 6,098 s each on 4 vCPUs (AMD EPYC, Intel Xeon).", "r²SCAN relaxation, 128 runs (168 atoms): 118 to 1,279 s each on 16 vCPUs (AMD EPYC, Intel Xeon).", "HSE06 single point, 4 runs (168 atoms): 417 to 1,063 s each on 16 vCPUs (AMD EPYC, Intel Xeon)."]}